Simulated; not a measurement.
{"formula": "CaGa2O4", "space_group": "Pna2_1", "property": "spin–orbit splittings at the band edges", "method": {"name": "r²SCAN with spin–orbit coupling", "program": "dft", "known_error": "In our tests on 11 semiconductors with no atom heavier than tellurium, r²SCAN's split-off energies were typically 5% under the measured ones (in Carrier and Wei, arXiv:cond-mat/0403409), while its gaps are usually too narrow, and its spin splittings have had only one test against measurement (Sakano et al., arXiv:1205.3005)."}, "notes": ["The bands, and so the gap, were made self-consistent with spin–orbit coupling, with no atom moved.", "Coordinates of k are in the reciprocal axes of the conventional cell.", "The remaining notes are on the crystal's structure and ground state.", "The gap in r²SCAN is typically 20 to 30% too narrow, by our tests."], "values": {"r²SCAN_gap_without_the_coupling_eV": 3.77, "r²SCAN_gap_with_the_coupling_eV": 3.77, "valence_top_at": "near k = (0, 0.08, 0)", "conduction_bottom_at": "Γ", "valence_spin_splitting_meV": 5, "valence_spin_splitting_coefficient_α_eV_Å": 0.11, "conduction_spin_splitting_meV": 0, "conduction_spin_splitting_coefficient_α_eV_Å": "under 0.05"}, "structure": {"cell": {"a": 10.329, "b": 7.727, "c": 9.133}, "sites": [["Ca", "4a", 0.1144, 0.0027, 0], ["Ca", "4a", 0.1796, 0.4933, 0.0482], ["Ga", "4a", 0.094, 0.6853, 0.6717], ["Ga", "4a", 0.1166, 0.2838, 0.6729], ["Ga", "4a", 0.129, 0.6917, 0.3448], ["Ga", "4a", 0.1517, 0.2399, 0.3458], ["O", "4a", 0.0314, 0.4764, 0.6081], ["O", "4a", 0.0423, 0.2404, 0.8529], ["O", "4a", 0.047, 0.1729, 0.1944], ["O", "4a", 0.0921, 0.1338, 0.5157], ["O", "4a", 0.1798, 0.6578, 0.8443], ["O", "4a", 0.1974, 0.4706, 0.3193], ["O", "4a", 0.2058, 0.7455, 0.5223], ["O", "4a", 0.2037, 0.7946, 0.1789]], "relaxed_in": "r²SCAN", "starting_structure": "a measured one from the Crystallography Open Database"}, "ground_state": {"method": "r²SCAN", "program": "dft", "energy_above_hull_meV_per_atom": 0, "magnetic_order": "none"}, "notes_on_the_results": {"notes": ["Without the coupling, neither edge is a threefold level that lies clear of the other bands, so no split-off energy is given.", "Spins at the valence edge: the band's two branches lie 4.7 meV apart. The edge lies 0.068 Å⁻¹ from Γ, where time reversal makes them meet, and 1.6 meV higher than the band there. Near Γ they part by 2αk, with a linear coefficient α of 0.11 eV Å along [0 1 0] and next to nothing across it. The spins keep mostly to one axis, along [1 0 0]. Their component along it makes up 100% of their squared length, with each direction of k weighted by its splitting squared. By the same measure, Rashba's pattern makes up 52%.", "Spins at the conduction edge: the band's two branches lie within 1 meV of each other. Near Γ they have no splitting that is linear in k, or one with a coefficient under 0.05 eV Å."]}, "run_times": {"this_property": ["r²SCAN+SOC single point with band energies (56 atoms, 3×3×3 k-mesh, with a search for the band edges over many further k-points): 8.1 min on 16 vCPUs (AMD EPYC)."]}}